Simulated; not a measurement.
{"formula": "Zn3TeS2", "space_group": "Cc", "property": "point defect", "of": {"defect": "Zn vacancy", "site": ["Zn", "4a", 0.0364, 0.2355, 0.5024]}, "method": {"name": "r²SCAN supercell at one k-point, searched from several starting structures in PBEsol, corrected for its size, and set against HSE06's band edges", "program": "VASP 6.6.1, with our DFT code for the band edges and the permittivity, and pydefect 0.10.1 for the correction", "known_error": "This sort of defect wasn't checked systematically, but donors' levels deeper than 0.1 eV were 0.4 eV from measured ones on average, and anion vacancies' 0.6 eV, and localised holes were up to 0.8 eV too deep; formation energies were 0.5 eV off for Schottky and Frenkel pairs, nearly all in halides, and a like calculation of neutral oxygen vacancies was 0.8 eV off."}, "notes": ["At a charge of 0 or above, the vacancy's holes can bond the anions around it in many ways. So further starting structures brought those anions together, or moved one towards the empty site. The most promising new structures, if any, were also relaxed in r²SCAN, and count where it finds them clearly lower. A still lower one isn't ruled out.", "The remaining notes are on the crystal's structure and ground state.", "The gap in r²SCAN is typically 20 to 30% too narrow, by our tests."], "caution": "Some of these results are doubtful; see the notes after them.", "values": {"host_band_gap_eV": 2.58, "stable_charges": [2, -1, -2], "transition_levels": [{"charges": "+2/-1", "above_valence_band_eV": null, "below_conduction_band_eV": null}, {"charges": "-1/-2", "above_valence_band_eV": 1.06, "below_conduction_band_eV": 1.52}], "formation_energy_with_fermi_level_at_valence_band_top_eV": {"+2": 1.83, "+1": 2.75, "0": 2.46, "-1": 2.58, "-2": 3.65}, "formation_energy_with_fermi_level_in_mid_gap_eV": 1.07, "growth_for_these_energies": {"favours_the_defect": "most", "chemical_potentials_from_elements_at_0_K_eV": {"Zn": -1.14}, "in_equilibrium_with": ["the phases into which the crystal would decompose, in its place", "elemental Te", "solid ZnTe from the Materials Project"]}, "opposite_growth": {"chemical_potentials_from_elements_at_0_K_eV": {"Zn": 0.0}, "in_equilibrium_with": ["the phases into which the crystal would decompose, in its place", "elemental Zn"], "adds_to_formation_energy_eV": 1.14}, "unpaired_electrons": {"+2": 0, "-1": 1, "-2": 0}, "capture_of_a_carrier": {"charge_before": -1, "captures": "electron", "zero_phonon_line_eV": 1.52, "relaxation_energy_eV": 0.44, "mean_phonon_energy_meV": 18, "huang_rhys_factor": 24.4, "classical_barrier_to_nonradiative_capture_eV": 0.67, "emission_peak_if_radiative_eV": 1.08, "emission_width_at_300_K_eV": 0.36}}, "structure": {"cell": {"a": 6.892, "b": 11.947, "c": 6.883, "beta": 109.35}, "sites": [["Zn", "4a", 0, 0.0813, 0], ["Zn", "4a", 0.0364, 0.2355, 0.5024], ["Zn", "4a", 0.0448, 0.3992, 0.0326], ["Te", "4a", 0.4021, 0.0859, 0.1348], ["S", "4a", 0.4005, 0.2568, 0.6369], ["S", "4a", 0.4021, 0.4171, 0.1359]], "relaxed_in": "r²SCAN", "starting_structure": "a calculated one from the Alexandria database"}, "ground_state": {"method": "r²SCAN", "program": "our DFT code", "energy_above_hull_meV_per_atom": 42, "magnetic_order": "none"}, "notes_on_the_results": {"notes": ["Charges from +2 to −2 were calculated, in a supercell of 48 atoms whose images lie 10.5 Å apart. There, at one mean-value k-point, away from Γ, VASP relaxed 34 defect structures with PBEsol, and then, with r²SCAN, the best at each charge that the defect held. A relaxation stops, often at its first step in the second functional, once it is predicted to gain under 4 meV more in the first or 8 meV in the second, and that gain is counted. One that runs out of steps may have up to 50 meV left. The size correction (after Kumagai and Oba) uses a static permittivity of 9.6 to 9.7 by axis. Of three sites it is on the one that is lowest at a charge of −2, by 0.09 and 0.12 eV in PBEsol. Its other charges were started only there, and on another site its levels may differ.", "Aligned by the mean electrostatic potential, HSE06's valence-band top lies 0.33 eV below r²SCAN's, and its conduction-band bottom 0.20 eV above r²SCAN's, whose gap is 2.05 eV with the supercell's settings. These values leave out spin–orbit coupling, which narrows the ground state's gap by 0.10 eV. Unless it is said below, a deep level stays put while those edges move, so its depth changes by that edge's shift.", "The level (+2/−1) isn't settled, since if the localised hole comes out too deep, it comes out too near the valence band. The crossing (+2/−2) doesn't depend on that, and lies 0.45 eV above the valence-band top. At the level (−1/−2) the hole is localised on a single Te (one with 3 Zn neighbours), though it is at the point of spreading. Its energy is taken from the orbital that it empties, in the distorted cell with that orbital filled, since r²SCAN would spread it out, and moves with the valence-band top from r²SCAN to HSE06.", "At a charge of −2, its 3 nearest S (at first 2.37 Å away) move about 0.05 Å outwards, and its nearest Te (at first 2.61 Å away) moves about 0.25 Å inwards. At a charge of +2, one Te atom nearby moves 2.9 Å, into the empty site, and then has 3 S at 2.58 to 2.65 Å. At a charge of −1 the defect has the localised hole. 53% of its orbital is on one Te, with 13% on another Te nearby. The first Te's 3 bonds to Zn, of 2.55 to 2.57 Å, lengthen by 0.07 Å. The Te moves 0.27 Å relative to those neighbours.", "At a charge of 0 it or the atoms near it can rearrange, but the best such structure that was found misses being stable by 0.12 eV where it comes nearest: its 3 nearest S (at first 2.37 Å away) move by up to 0.1 Å outwards and 0.2 Å inwards, and its nearest Te (at first 2.61 Å away) moves about 0.75 Å inwards, and one S and one Te have formed a bond of 2.49 Å.", "These energies put the crystal 42 meV per atom above its competing phases of other formulas, so it is taken as level with them, which narrows the chemical potentials' range or fixes them.", "At a charge of −1 the defect can capture an electron from the conduction-band bottom, which frees 1.52 eV. The atoms then move, by 4.7 amu^½ Å in mass-weighted distance, and give 0.44 eV to phonons, so the emission peaks at 1.08 eV. Of that relaxation, 0.12 eV is the correction for the cell's size, mostly for the ions' polarisation beyond it. The motion and its forces are only those within the cell. By the forces that set off that motion, the phonons' mean energy is 18 meV, and so the Huang–Rhys factor is 24. That makes the band 0.21 eV wide at half its height in the cold, and 0.36 eV at 300 K. The two states' parabolas cross 0.67 eV up, which is the classical barrier to capture without light. Any error in HSE06's gap passes into these energies. Stiff modes rule the phonons' mean energy, so the Huang–Rhys factor is a lower bound. In our tests in GaN, this method's emission peaks were 0.15 to 0.9 eV too low.", "These numbers aren't settled, and are only for information. Counted from the valence-band top, the runs put the level (+2/−1) at 0.25 eV.", "With the Fermi level less than 0.75 eV below the conduction-band bottom its energy is below zero, so it would form until it had pushed the Fermi level back.", "At a charge of +2 it has in effect become Te on Zn's site beside a vacancy of Te. No barrier to that change was calculated, so a plain vacancy may persist, with other levels. Only the nearest neighbours are listed, so longer bonds may be left out. HSE06 often makes so wide a gap too narrow, by a few tenths of an eV or, in the widest, by over 2 eV, so levels may lie further from one edge or both than is given, and one just inside the true gap may be missed. The edges' error also passes into the formation energies of charged states, and of those with a shallow or localised carrier."]}, "run_times": {"this_property": ["Our DFT code, r²SCAN single point (12 atoms, 36 k-points): 11 s on 4 vCPUs (Intel Xeon 6975P-C).", "Our DFT code, HSE06 single point (12 atoms, 36 k-points): 83 s on 16 vCPUs (Intel Xeon).", "Our DFT code, r²SCAN single point with band energies (12 atoms, 80 k-points, bands at 4 k-points): 13 s on 4 vCPUs (Intel Xeon 6975P-C).", "Our DFT code, r²SCAN DFPT Γ-point phonons, permittivity and Born charges with their ground state (12 atoms, 4×4×4 k-mesh, further k-points of its own for the field's response): 1.8 min on 16 vCPUs (AMD EPYC).", "pydefect, finite-size charge corrections, 31 runs: 1 to 3 s each on 4 vCPUs (AMD EPYC), summing to 59 s.", "Its runs, timed or not, include those on the perfect crystal, and any on an element, but not those behind its hull of competing phases."]}}